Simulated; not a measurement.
{"formula": "CeRu4P12", "space_group": "Im-3", "property": "surface energy and band edges", "of": {"face": "(1 1 0)", "terminations": ["P, with 2 P at 0.40 Å beneath it as cut", "2 P, with Ru2P2 at 0.82 Å beneath it as cut"]}, "method": {"name": "r²SCAN on a slab", "program": "dft", "known_error": "Magnets with a gap are untested, and on ten faces of other crystals ionisation energies were on average 0.8 eV too low in r²SCAN and 0.4 eV off in HSE06, and up to 1.7 and 1.1 too low."}, "notes": ["The slab was started in the crystal's magnetic order, and no other was tried at the face.", "Its f electrons can settle in other orbitals than the crystal's, which isn't checked directly. In our tests that moved a metal's surface energy by about 0.1 J/m², and made an oxide's far too high.", "The band edges given are the crystal's own.", "Broken P–P bonds may be left dangling, and a face that rebonds can have a far lower energy and other band edges.", "The surface stress is rough: in our test on one face of a metal, it went from 0.8 to 1.9 N/m with the mesh and the thickness.", "The moments are sizes, for each element's outermost atoms, however deep those lie. Each is within a sphere whose radius is about 0.4 of its atom's shortest bond, so a change in that bond at the face changes the value by that alone.", "The slab's two sides differ, so its energy and stress are their means, and any pair of numbers is in the order of the terminations.", "The slab's atoms weren't shaken in DFT, so any distortion that orders the orbitals at the face may have been missed. In our tests with a U on six faces whose ions have a choice of orbitals, shaking lowered two surface energies, by 12 and 23%.", "The slab is bare and stoichiometric. A learned potential (PET-OMat) chose its cut and starting positions, from which r²SCAN relaxed it, with its middle held. A reconstruction may have been missed.", "The remaining notes are on the crystal's structure and ground state.", "r²SCAN leaves the 4f electron of trivalent Ce at the Fermi level, which can make an insulator a metal. A partly filled 4f shell has several states in r²SCAN, and a calculation can end in one that is up to 0.1 eV per atom above the lowest.", "In our tests on intermetallic compounds and pnictides of trivalent Ce, HSE06 narrowed the gap in over a third, and widened it in most others. So the gap in r²SCAN can be too wide as well as too narrow.", "r²SCAN can choose the wrong magnetic order, or give one to a crystal that really has none."], "caution": "Some of these results are doubtful; see the notes after them.", "values": {"mean_surface_energy_J_per_m2": 1.64, "ionisation_energy_eV": [4.89, 5.09], "electron_affinity_eV": [4.48, 4.68], "work_function_eV": [4.62, 4.82], "mean_tensile_surface_stress_averaged_over_directions_N_per_m": -0.5, "outer_atoms_move_out_from_slab_middle_A": [{"P": -0.25}, {"P": -0.17}], "moment_within_spheres_of_topmost_atoms_μB": [{"Ce": 0.98}, {"Ce": 0.77}], "their_moment_within_spheres_in_the_crystal_μB": [{"Ce": 0.69}, {"Ce": 0.69}]}, "structure": {"cell": {"a": 8.065}, "sites": [["Ce", "2a", 0, 0, 0], ["Ru", "8c", 0.25, 0.25, 0.25], ["P", "24g", 0, 0.1436, 0.3567]], "relaxed_in": "r²SCAN", "starting_structure": "a calculated one from the Materials Project", "slab": {"atoms": 102, "thickness_A": 17.1, "surface_cell": {"a": 8.06, "b": 11.41, "gamma": 90.0}}}, "ground_state": {"method": "r²SCAN", "program": "dft", "energy_above_hull_meV_per_atom": 0, "magnetic_order": "antiferromagnetic", "kind_of_order_is_decided_in_this_method": false}, "notes_on_the_results": {"notes": ["Those differ slightly, which adds to the error of any difference between the runs, and can by itself fail a check.", "The slab has no gap. That may be because its faces have states of their own or charge passes between them, but also because its d or f electrons have filled other orbitals than in the crystal, so all its values are doubtful.", "A calculation of the band edges in HSE06 failed.", "The final run, on a finer mesh than the relaxation's, leaves forces of up to 0.19 eV/Å, so the moves are rough.", "The cut breaks 8.7 Ru–P (2.35 Å), 6.5 Ce–P (3.10 Å) and 4.3 P–P (2.31 to 2.32 Å) bonds per nm², besides 4.3 Ce–Ru (3.49 Å) contacts, for the two new faces together.", "Another cut of this face gives 1.71 J/m², as the mean of its two sides.", "The remaining notes are on the crystal's structure and ground state.", "The magnetic order is undecided, since the states that were compared may fill their orbitals differently."]}, "run_times": {"this_property": ["The learned potential PET-OMat, first guess at the structure, which DFT may not use (34 atoms): 12 s on 4 vCPUs (Intel Xeon).", "The learned potential PET-OMat, screening and relaxations of candidate slabs, 5 runs: from 9 s (at most 96 atoms) to 3.7 min (at most 200 atoms, 5 faces) on 16 vCPUs (AMD EPYC), summing to 8.7 min.", "r²SCAN single point, 9 runs (spin-polarised): from 28 s (34 atoms, 80 k-points) to 6.8 min (102 atoms, 49 k-points, cell with vacuum) on 16 vCPUs (AMD EPYC), summing to 32 min.", "r²SCAN single point (34 atoms, 420 k-points, spin-polarised): 7.2 min on 4 vCPUs (AMD EPYC 9R45).", "r²SCAN single point, 8 runs (spin-polarised, cell with vacuum): from 13 min (204 atoms, 9 k-points) to 60 min (204 atoms, 20 k-points) on 32 vCPUs, summing to 4.0 h.", "r²SCAN single point, 4 runs (spin-polarised): from 2.7 min (34 atoms, 441 k-points) to 55 min (68 atoms, 6 k-points, cell with vacuum) on 16 vCPUs, summing to 1.9 h.", "r²SCAN single point, 2 runs (68 atoms, spin-polarised, cell with vacuum): 3.7 min (49 k-points) and 4.9 min (35 k-points) on one H100 GPU.", "r²SCAN single point, 7 runs (spin-polarised, cell with vacuum): from 16 min (68 atoms, 6 k-points) to 8.5 h (102 atoms, 35 k-points) on 32 vCPUs, summing to 23 h.", "r²SCAN relaxation in a fixed cell, 2 runs (spin-polarised, cell with vacuum): 11 min (68 atoms, 9 k-points, 5 steps) and 81 min (102 atoms, 25 k-points, 4 steps) on 16 vCPUs (AMD EPYC).", "r²SCAN relaxation in a fixed cell, 3 runs (68 atoms, spin-polarised, cell with vacuum): from 91 s (25 k-points, 4 steps) to 7.5 min (20 k-points, 4 steps) on one H100 GPU, summing to 15 min.", "r²SCAN relaxation in a fixed cell, 4 runs (spin-polarised, cell with vacuum): from 72 min (68 atoms, 6 k-points, 7 steps) to 6.1 h (102 atoms, 20 k-points, 6 steps) on 32 vCPUs, summing to 17 h.", "HSE06 single point with band energies, 2 runs (34 atoms, 3×3×3 k-mesh, bands at 3 k-points, spin-polarised): 5.6 to 7.3 min each on 32 vCPUs (AMD EPYC).", "PBEsol+U single point, 2 runs (34 atoms, 2×2×2 k-mesh, spin-polarised): 33 to 52 s each on 4 vCPUs (AMD EPYC).", "PBEsol+U search for the lowest filling of the orbitals (34 atoms, 2×2×2 k-mesh, spin-polarised, light settings): 61 s on 4 vCPUs (AMD EPYC).", "r²SCAN single point with band energies (34 atoms, 3×3×3 k-mesh, bands at 1 k-point, spin-polarised): 26 s on 4 vCPUs (AMD EPYC).", "r²SCAN single point with band energies (34 atoms, 54 k-points, bands at 1 k-point, spin-polarised): 11 s on 16 vCPUs (AMD EPYC).", "HSE06 single point, with its SCF unconverged, 7 runs (spin-polarised, cell with vacuum): from 9.3 min (68 atoms, 6 k-points) to 4.6 h (136 atoms, 4 k-points) on 32 vCPUs, summing to 14 h.", "HSE06 single point (68 atoms, 9 k-points, spin-polarised, cell with vacuum): 6.1 h on 32 vCPUs (AMD EPYC).", "r²SCAN single point, with its SCF unconverged, 3 runs (102 atoms, 35 k-points, spin-polarised, cell with vacuum): 74 to 86 min each on 32 vCPUs, summing to 4.0 h.", "r²SCAN single point, with its SCF unconverged, 5 runs (spin-polarised, cell with vacuum): from 13 min (68 atoms, 6 k-points) to 65 min (68 atoms, 35 k-points) on 16 vCPUs (AMD EPYC), summing to 2.8 h.", "r²SCAN relaxation in a fixed cell, with its SCF unconverged, 6 runs (spin-polarised, cell with vacuum): from 15 min (68 atoms, 6 k-points) to 2.5 h (102 atoms, 20 k-points) on 16 vCPUs (AMD EPYC), summing to 7.5 h.", "HSE06 single point, unfinished, 2 runs (68 atoms, 6 k-points, spin-polarised, cell with vacuum): 9.4 to 13 h each on 32 vCPUs.", "r²SCAN relaxation in a fixed cell, 2 runs (136 atoms, 4 k-points, spin-polarised, cell with vacuum): 11 min (8 steps) and 14 min (9 steps) on 16 vCPUs (AMD EPYC).", "r²SCAN relaxation in a fixed cell, 4 runs (12 k-points, spin-polarised, cell with vacuum): from 10 min (136 atoms, 5 steps) to 46 min (204 atoms, 7 steps) on 32 vCPUs, summing to 1.9 h.", "Together these used 3214 vCPU-hours and 24 min of an H100.", "These runs were for 5 cuts of its faces together."]}}